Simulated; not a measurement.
{"formula": "Rb2YInCl6", "space_group": "P2_1/c", "property": "orbital make-up of the electronic states", "method": {"name": "r²SCAN+rVV10, with Löwdin's projections of the states", "program": "our DFT code", "known_error": "In our tests on 61 crystals, our DFT code and VASP agreed within 0.05 eV on a centre and 1 point on a share nine times in ten, but another choice of orbitals often changes a share by 10 to 60% of itself, and typically moves a centre by 0.1 eV, or by 0.3 for an early metal's d and 0.7 for a metal's p."}, "notes": ["Our DFT code projects the states on free atoms' orbitals, made orthogonal by Löwdin's method, and our own script averages over energy, so counts and shares are approximate.", "A shell's centre is the mean energy of the middle 80% of its filled states, over all its element's atoms, and its marks are the means around their 10% and 90% points. Its count includes its share of the bonds, so a formally empty shell has one too.", "Energies are from the valence-band top, and states are counted down to −17 eV. A shell may have gaps between its marks, so its centre is a mean and needn't be a level. Weight in a distant band can pull a mark far out, and the centre too.", "The shares of the highest filled and the lowest empty state are means over any states that are degenerate with them. Those within 0.3 eV can differ, since a flatter band nearby can outweigh that state.", "The rest of the states lies in shells that aren't named, such as most elements' outer s, or in no orbital, as between the atoms. Most metals' empty p shells aren't projected on, so their neighbours' counts and shares take in part of that weight.", "The d shell of Y is wide enough to take in part of the neighbours' states, so its weight in the filled states can be too high.", "These states are calculated without spin–orbit coupling, which would split In 5p and Rb 4p.", "The remaining notes are on the crystal's structure and ground state.", "The gap of a halide in r²SCAN+rVV10 is typically 25 to 35% too narrow, by our tests."], "values": {"filled_shells": {"Rb 4p": {"electrons_per_atom": 6.0, "centre_eV": -9.85, "lower_mark_eV": -9.9, "upper_mark_eV": -9.8}, "Y 4d": {"electrons_per_atom": 1.6, "centre_eV": null, "lower_mark_eV": null, "upper_mark_eV": -2.4}, "In 5s": {"electrons_per_atom": 1.9, "centre_eV": -1.89, "lower_mark_eV": -4.5, "upper_mark_eV": -0.1}, "In 5p": {"electrons_per_atom": 0.8, "centre_eV": null, "lower_mark_eV": null, "upper_mark_eV": -2.3}, "Cl 3p": {"electrons_per_atom": 5.6, "centre_eV": -2.55, "lower_mark_eV": -3.5, "upper_mark_eV": -1.9}}, "shares_within_0.3_eV_of_the_valence_band_top_percent": {"In 5s": 52, "Cl 3p": 40, "Y 4d": 3, "the rest": 4}, "shares_within_0.3_eV_of_the_conduction_band_bottom_percent": {"Y 4d": 43, "In 5p": 40, "Cl 3p": 4, "the rest": 13}, "shares_of_the_highest_filled_state_percent": {"In 5s": 52, "Cl 3p": 45, "the rest": 3}, "shares_of_the_lowest_empty_state_percent": {"In 5p": 44, "Y 4d": 35, "Cl 3p": 3, "the rest": 18}}, "structure": {"cell": {"a": 7.343, "b": 8.146, "c": 12.68, "beta": 122.44}, "sites": [["Rb", "4e", 0.2883, 0.084, 0.7509], ["Y", "2a", 0, 0, 0], ["In", "2d", 0.5, 0, 0.5], ["Cl", "4e", 0.1128, 0.044, 0.2329], ["Cl", "4e", 0.2216, 0.7223, 0.0623], ["Cl", "4e", 0.344, 0.1672, 0.0467]], "relaxed_in": "r²SCAN+rVV10", "starting_structure": "a calculated one from the Alexandria database"}, "ground_state": {"method": "r²SCAN+rVV10", "program": "our DFT code", "energy_above_hull_meV_per_atom": 35, "magnetic_order": "none"}, "notes_on_the_results": {"notes": ["Part of Y 4d lies far down, among the s bands, which pull its lower mark down to −14.7 eV, and can pull its centre too, which comes out at −4.60 eV, so neither is given as a value.", "Part of In 5p lies far down, among the s bands, which pull its lower mark down to −14.7 eV, and can pull its centre too, which comes out at −5.40 eV, so neither is given as a value.", "The highest energy at which Rb 4p holds most of the states is −9.79 eV, and the next band begins 5.15 eV above that."]}, "run_times": {"this_property": ["Our DFT code, r²SCAN+rVV10 single point with density of states (20 atoms, 36 k-points, 336-point k-mesh for the density of states): 37 s on 16 vCPUs (AMD EPYC)."]}}